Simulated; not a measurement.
{"formula": "La3Ge4", "space_group": "Immm", "property": "optical response and colour of a metal", "method": {"name": "r²SCAN", "program": "dft", "known_error": "In our tests on 21 metals, its reflectance near 633 nm missed the measured one by 4 percentage points in the median, but by 19 to 28 in copper, TiN and AuAl₂, and in an earlier test by 38 in VN."}, "notes": ["The spectrum is that of independent particles, without local fields or spin–orbit coupling. The free electrons' damping isn't calculated, but taken as 0.1 eV. The transitions between bands are smeared by 0.1 eV, and their lifetimes, which would smooth peaks and dips, are left out.", "A reflectance is a flat surface's at normal incidence, and the colour is that of its mirror reflection in daylight. They and ε are means over polarisations. The film is free-standing and has that mean ε, and the sunlight is AM1.5G. The sphere is far smaller than the wavelength, and a value for a range is a mean over photon energy. The dip is the lowest clear local minimum from 390 to 750 nm, and its place is only rough.", "r²SCAN misplaces the f levels of La, so the transitions from or to them are unreliable.", "The lowest plasmon is taken as the first energy at which ε₁ rises through zero with an ε₂ under 2, or under 5 if that zero is sharp. The strongest peak of energy loss can lie far higher. Over 8 eV ε₁ often grazes zero, so the plasmon can be many eV wide, and another zero could have counted. Its energy hasn't been tested against measurement."], "caution": "The crystal's structure or ground state is in some doubt; see the notes after the results.", "structure": {"cell": {"a": 4.137, "b": 4.624, "c": 18.79}, "sites": [["La", "2a", 0, 0, 0], ["La", "4j", 0.5, 0, 0.1801], ["Ge", "4i", 0, 0, 0.4335], ["Ge", "4j", 0.5, 0, 0.3488]], "relaxed_in": "r²SCAN", "starting_structure": "a calculated one from the Alexandria database"}, "values": {"unscreened_plasma_energy_of_free_electrons_eV": 2.89, "least_unscreened_plasma_energy_over_polarisations_eV": 2.23, "polarisation_of_plasmon_and_onset": "along a", "lowest_plasmon_eV": 13.42, "interband_onset_eV": null, "reflectance_percent": {"450 nm": 47, "550 nm": 41, "633 nm": 42, "650 nm": 43}, "permittivity_at_633_nm": {"ε1": 3.6, "ε2": 13}, "dip_in_reflectance": {"wavelength_nm": 580, "reflectance_percent": 40}, "interband_ε2": {"0.5 eV": 42, "0.75 eV": 36, "1 eV": 28, "1.25 eV": 27, "1.5 eV": 18, "2 eV": 12, "3 eV": 15, "5 eV": 8.6}, "colour_CIELAB": {"L*": 71, "a*": 1, "b*": -6, "C*": 6}, "sunlight_absorbed_by_an_opaque_piece_percent": 49, "daylight_through_a_10_nm_film_percent": 31, "width_of_hyperbolic_range_eV": 0.0, "absorption_of_a_small_sphere_in_water_um2_per_um3": {"400 to 700 nm": 13, "700 to 1350 nm": 6.4}, "mean_interband_ε2_from_800_to_2500_nm": 29}, "ground_state": {"method": "r²SCAN", "program": "dft", "energy_above_hull_meV_per_atom": 41, "magnetic_order": "none"}, "notes_on_the_results": {"notes": ["The free electrons' plasma energy is 2.89 eV (3.8 along a, 2.2 along b and 2.4 along c). The plasmon is given for light polarised along a, where the crystal conducts best. That polarisation's ε₁ first rises through zero at 0.95 eV, but with an ε₂ of 28 that is too damped to count as a plasmon. The lowest zero that is sharp, or has little loss, is the plasmon at 13.42 eV.", "Up to 8 eV, the mean ε₂ of the transitions between bands has a local peak of 17 at 2.7 eV. For light polarised along a, the ε₂ of the transitions between bands is already over 1 at 0.3 eV, the lowest energy that is looked at, so no onset is given. A clear window, in which it stays under 1 just above the plasmon, is looked for only where the plasmon lies under 5 eV.", "At 633 nm, depending on the polarisation, it reflects 38% along a, 43% along b and 45% along c, a contrast of 7 points.", "The absorption of a small sphere of it in water has no strong, clear peak between 0.5 and 5 eV, but rises to 61 μm² per μm³ by 5 eV. The sphere's plasmon needs ε₁ near −3.5 and a small ε₂.", "From 0.38 eV to 1.76 eV, ε₁ is negative for one polarisation and positive for another, and that is the widest of several such stretches. But to count as hyperbolic it has to be larger in size than ε₂ in both, and no such range is 0.05 eV wide. Within that stretch it comes nearest at 0.68 eV, where ε is −18 + 35i along a, 7.2 + 30i along b and 19 + 50i along c.", "The remaining notes are on the crystal's structure and ground state.", "Another structure of this formula, one built by analogy with a form of Tb₃Ge₄, in space group Cmcm, lies 12 meV per atom below the crystal."]}, "run_times": {"this_property": ["r²SCAN single point with independent-particle optics (7 atoms, 392 k-points, 196-point k-mesh for the optics, 132 bands, k·p interpolation between the k-points): 2.1 min on 4 vCPUs (Intel Xeon)."]}}